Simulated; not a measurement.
{"formula": "ZnIn4P4S", "space_group": "R3m", "property": "surface energy and band edges", "of": {"face": "(1 0 -1 1)", "terminations": ["half a plane of In, with S at 0.52 Å beneath it as cut", "half a plane of In, with P at 0.18 Å and Zn at 0.72 Å beneath it as cut"]}, "method": {"name": "r²SCAN+rVV10 on a slab", "program": "dft"}, "notes": ["The cut leaves half of one plane on each side, and a face that ends in a whole plane can have very different values.", "The cut breaks 7.3 In–P (2.52 to 2.56 Å) and 2.9 Zn–S (2.49 Å) bonds per nm², for the two new faces together.", "The slab's two sides differ, so its energy and stress are their means, and any pair of numbers is in the order of the terminations.", "The slab is bare and stoichiometric. A learned potential (PET-OMat) chose its cut."], "caution": "Some of these results are doubtful; see the notes after them.", "structure": {"cell": {"a": 4.113, "c": 50.026}, "sites": [["Zn", "3a", 0, 0, 0], ["In", "3a", 0, 0, 0.2001], ["In", "3a", 0, 0, 0.3966], ["In", "3a", 0, 0, 0.6015], ["In", "3a", 0, 0, 0.7983], ["P", "3a", 0, 0, 0.0461], ["P", "3a", 0, 0, 0.2513], ["P", "3a", 0, 0, 0.4478], ["P", "3a", 0, 0, 0.8495], ["S", "3a", 0, 0, 0.6516]], "relaxed_in": "r²SCAN+rVV10", "starting_structure": "a calculated one, made by putting other elements into a structure from the Materials Project or the Crystallography Open Database and relaxing it with the learned potential PET-OMat", "slab": {"atoms": 100, "thickness_A": 17.8, "surface_cell": {"a": 8.23, "b": 16.84, "gamma": 97.0}}}, "values": {"mean_surface_energy_J_per_m2": null, "ionisation_energy_eV": null, "electron_affinity_eV": null}, "ground_state": {"method": "r²SCAN+rVV10", "program": "dft", "energy_above_hull_meV_per_atom": 38, "magnetic_order": "none"}, "notes_on_the_results": {"notes": ["As cut, the slab has an electric field inside, from a polar cut or from charge that passes between its sides, and it wasn't relaxed. Another termination of this face needn't have one. Such a field tilts a slab's levels, and makes its energy depend on its thickness. So its figures are unreliable, and none is given as a value.", "The remaining notes are on the crystal's structure and ground state.", "At its size, the gap in r²SCAN+rVV10 is typically 20 to 40% too narrow, by our tests, and can be under half the real one."], "on_the_method": {"known_error": "None applies, since it gives no value."}}, "run_times": {"this_property": ["The learned potential PET-OMat, first guess at the structure, which DFT may not use (10 atoms): 7 s on 4 vCPUs (AMD EPYC).", "The learned potential PET-OMat, screening and relaxations of candidate slabs, 4 runs (at most 128 atoms): from 41 s (1 face) to 7.3 min (14 faces) on 16 vCPUs, summing to 12 min.", "r²SCAN+rVV10 relaxation in a fixed cell, 4 runs (cell with vacuum): from 44 s (50 atoms, 8 k-points, 4 steps) to 99 s (80 atoms, 8 k-points, 6 steps) on 16 vCPUs (AMD EPYC), summing to 4.7 min.", "r²SCAN+rVV10 single point, 24 runs: from 11 s (20 atoms, 80 k-points) to 8.3 min (100 atoms, 28 k-points, cell with vacuum) on 16 vCPUs (AMD EPYC), summing to 58 min.", "r²SCAN+rVV10 single point (10 atoms, 136 k-points): 27 s on 4 vCPUs (AMD EPYC).", "r²SCAN+rVV10 single point with band energies, 2 runs (80 atoms, cell with vacuum): 2.4 min (7 k-points, bands at 15 k-points) and 2.7 min (8 k-points, bands at 17 k-points) on 16 vCPUs (AMD EPYC).", "r²SCAN+rVV10 single point with band energies (10 atoms, 100 k-points, bands at 1 k-point): 11 s on 4 vCPUs (AMD EPYC).", "HSE06 single point, 3 runs: from 20 s (10 atoms, 100 k-points) to 2.7 min (50 atoms, 4 k-points, cell with vacuum) on 16 vCPUs (AMD EPYC), summing to 5.1 min.", "Together these used 23 vCPU-hours.", "These runs were for 8 cuts of its faces together."]}}